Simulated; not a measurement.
{"series": "Kinks in the step along [011] on Ir(100)", "what_changes": "the kinks' spacing", "about": "These values are gathered from the members' own records, and the series may have further members that aren't given here. A pair of members is compared in the methods that have both. The methods disagree on it if two put it in opposite orders, each by more than any stated margin, and it's otherwise too close to tell if one is within that margin. Signs are counted likewise. A percentage is null where the mean size is within the margin. Agreement between methods doesn't show that they're right.", "quantities": [{"quantity": "the kink's energy, in meV", "methods_and_checks": ["Single points in VASP on PBEsol's structures, each stretched to the method's own bulk lattice, at 0 K and with no reconstruction. The slabs are about 12.5 Å thick, with 0.3 eV of smearing. The method missed our check against ten measured kink energies: r²SCAN+rVV10 was within about 35% on Cu, Ag and Ni, up to 53% high on Pt, and far off on Pb. It was far off on TiN too, in a comparison that isn't like for like."], "members": [{"member": "8.1 Å", "r²SCAN+rVV10": 275.0, "PBEsol": 299.0, "RPBE": 237.0, "LDA": 317.0}, {"member": "10.8 Å", "r²SCAN+rVV10": 280.0, "PBEsol": 302.0, "RPBE": 239.0, "LDA": 322.0}], "agreement": {"margin": 15.0, "all methods": {"on_each_member's_sign": {"agree": 2, "disagree": 0}, "on_each_pair's_order": {"agree": 0, "disagree": 0, "too_close_to_tell": 1}}, "PBEsol against r²SCAN+rVV10": {"on_each_member's_sign": {"agree": 2, "disagree": 0}, "on_each_pair's_order": {"agree": 0, "disagree": 0, "too_close_to_tell": 1}, "mean_difference": 23.0, "mean_absolute_difference_as_percent_of_the_mean_size": 8.3, "mean_absolute_difference_in_changes_between_members_as_percent_of_their_mean_size": null}, "RPBE against r²SCAN+rVV10": {"on_each_member's_sign": {"agree": 2, "disagree": 0}, "on_each_pair's_order": {"agree": 0, "disagree": 0, "too_close_to_tell": 1}, "mean_difference": -39.5, "mean_absolute_difference_as_percent_of_the_mean_size": 14.2, "mean_absolute_difference_in_changes_between_members_as_percent_of_their_mean_size": null}, "LDA against r²SCAN+rVV10": {"on_each_member's_sign": {"agree": 2, "disagree": 0}, "on_each_pair's_order": {"agree": 0, "disagree": 0, "too_close_to_tell": 1}, "mean_difference": 42.0, "mean_absolute_difference_as_percent_of_the_mean_size": 15.1, "mean_absolute_difference_in_changes_between_members_as_percent_of_their_mean_size": null}}}]}